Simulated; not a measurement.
{"formula": "PbUO4", "space_group": "Pbcm", "property": "point defect", "of": {"defect": "interstitial O"}, "method": {"name": "HSE06 supercell at one k-point, with the atoms held where r²SCAN left them after a search in PBEsol, and corrected for its size", "program": "VASP 6.6.1, with our DFT code for the band gap and the permittivities, and pydefect 0.10.1 for the correction"}, "notes": ["Charges from 0 to −2 were calculated, in a supercell of 48 atoms whose images lie 9.7 Å apart. There, at one mean-value k-point, away from Γ, VASP relaxed nine defect structures with PBEsol, and then, with r²SCAN, the best at each charge that the defect held. A relaxation stops, often at its first step in the second functional, once it is predicted to gain under 4 meV more in the first or 8 meV in the second, and that gain is counted. One that runs out of steps may have up to 50 meV left. The size correction (after Kumagai and Oba) uses a static permittivity of 24 to 52 by axis.", "Only its likeliest places were calculated, so a lower one may have been missed. Only the nearest neighbours are listed, so longer bonds may be left out.", "In such a compound of Pb, HSE06's gap may be too wide as well as too narrow, and the levels' depths err with it.", "The remaining notes are on the crystal's structure and ground state.", "Where empty 5f levels set the gap, that in r²SCAN can be far narrower than a hybrid functional's, and we haven't tested it against measurement.", "With spin–orbit coupling a gap in r²SCAN is usually too narrow, so it needn't be nearer the real one than the gap without."], "caution": "Some of these results are doubtful; see the notes after them.", "structure": {"cell": {"a": 5.586, "b": 7.98, "c": 8.248}, "sites": [["Pb", "4d", 0.4947, 0.2049, 0.25], ["U", "4a", 0, 0, 0], ["O", "4c", 0.8425, 0.25, 0], ["O", "4d", 0.1357, 0.0395, 0.25], ["O", "8e", 0.2963, 0.0863, 0.5782]], "relaxed_in": "r²SCAN", "starting_structure": "a calculated one from the Materials Project"}, "values": {"host_band_gap_eV": 3.14, "stable_charges": [0, -2], "further_charges_may_be_stable": true, "transition_levels": [{"charges": "0/-2", "above_valence_band_eV": 1.88, "below_conduction_band_eV": 1.26}]}, "ground_state": {"method": "r²SCAN", "program": "our DFT code", "energy_above_hull_meV_per_atom": 0, "magnetic_order": "none"}, "notes_on_the_results": {"notes": ["VASP then ran HSE06 on four of the defect's structures and on the perfect cell, with the atoms held. Those are the states that were stable in r²SCAN or might become so, and the hybrid hasn't tested any other charge. The valence-band top is the perfect cell's highest level, moved by r²SCAN's step from its k-point to the true top, and the gap of 3.1 eV is HSE06's by our DFT code. These values leave out spin–orbit coupling, which narrows the ground state's gap by 0.31 eV.", "As the Fermi level rises through the gap, the defect's charge goes from 0 to −2. (0/−2) lies 1.88 eV above the valence-band top and 1.26 eV below the conduction-band bottom. It takes more than one electron at once (negative U), and there the charge −1 lies 0.33 eV higher. No positive state was found to be stable in the gap.", "Counting from the valence-band top, the study from r²SCAN's energies, in the same gap, has (0/−2) at 1.56 eV.", "At a charge of −2, it has 2 U at 2.18 to 2.24 Å, 3 O at 2.34 to 2.63 Å and 1 Pb at 2.41 Å, and one O atom has moved 0.9 Å away from it. At a charge of 0, it has 1 O at 1.49 Å, and one O atom has moved 0.8 Å away from it.", "At a charge of 0, HSE06 leaves a force of 1.1 eV/Å, net of any in the perfect cell, on an atom, so that state might gain up to some tenths of an eV by relaxing.", "Much of the conduction-band bottom lies on U, whose 5f levels r²SCAN misplaces, so the defect's levels are less sure than usual. No run was made at a positive charge, since the search stops where PBEsol shows no level of the defect's own for more holes, so such a state isn't ruled out."], "on_the_method": {"known_error": "This sort of defect wasn't checked systematically, but donors' levels deeper than 0.1 eV were 0.3 eV from measured ones on average, and anion vacancies' 0.5 eV."}}, "run_times": {"this_property": ["Our DFT code, r²SCAN single point (24 atoms, 24 k-points): 27 s on 4 vCPUs (AMD EPYC).", "Our DFT code, HSE06 single point (24 atoms, 36 k-points): 97 s on 16 vCPUs (AMD EPYC).", "Our DFT code, r²SCAN single point with band energies (24 atoms, 54 k-points, bands at 4 k-points): 12 s on 4 vCPUs (AMD EPYC).", "Our DFT code, r²SCAN DFPT Γ-point phonons, permittivity and Born charges with their ground state (24 atoms, 48 k-points, 192-point k-mesh for the field's response in a reduced basis): 17 min on 16 vCPUs (AMD EPYC).", "pydefect, finite-size charge corrections, 16 runs: 2 to 3 s each on 4 vCPUs, summing to 37 s.", "Its runs, timed or not, include those on the perfect crystal, and the semilocal search for the defect's structures."]}}